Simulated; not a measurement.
{"formula": "La2MgSn8", "space_group": "P4/mmm", "property": "plasma frequency and Fermi velocity", "method": {"name": "r²SCAN", "program": "The DFT code and BoltzTraP2 26.3.1", "known_error": "In our tests on 28 metals, its plasma frequencies missed the measured ones by 13% in the median and were mostly too high, most of all in the magnets Fe and FeSn, at 1.7 and 2.6 times the measured."}, "notes": ["The sums over the Fermi surface are at 300 K, without spin–orbit coupling. The plasma frequency is Drude's, unscreened. All electrons are taken to have one mean free path λ, which isn't calculated. Correlations that make electrons heavier are left out.", "The remaining notes are on the crystal's structure and ground state.", "r²SCAN puts grey tin, the reference for Sn, about 0.1 eV per atom too far below white tin, the metal (against the real difference in Mehl et al., arXiv:2010.07168). So a metal's formation energy can be about 0.1 eV too high for each Sn atom, as our fit to measured intermetallics also finds, with a wide scatter. That changes its energy above the hull only where elemental Sn is a competing phase."], "caution": "Some of these results are doubtful; see the notes after them.", "values": {"plasma_frequency_eV": 5.25, "rms_fermi_velocity_1e5_m_per_s": 7.62, "resistivity_times_mean_free_path_1e-16_ohm_m2": 14.8, "lowest_plasma_frequency_eV": 4.82, "highest_plasma_frequency_eV": 5.46, "resistivity_times_mean_free_path_along_best_axis_1e-16_ohm_m2": 13.9, "resistivity_times_mean_free_path_along_worst_axis_1e-16_ohm_m2": 17.1}, "structure": {"cell": {"a": 4.737, "c": 13.608}, "sites": [["La", "2g", 0, 0, 0.3254], ["Mg", "1a", 0, 0, 0], ["Sn", "2e", 0, 0.5, 0.5], ["Sn", "2h", 0.5, 0.5, 0.3124], ["Sn", "4i", 0, 0.5, 0.137]], "relaxed_in": "r²SCAN", "starting_structure": "a calculated one from the Alexandria database"}, "ground_state": {"method": "r²SCAN", "program": "dft", "energy_above_hull_meV_per_atom": 69, "magnetic_order": "none"}, "notes_on_the_results": {"notes": ["The plasma frequency is 5.46 eV in the ab plane and 4.82 along c, with a root mean square of 5.25. On their own k-mesh, these sums have 0.51 states per eV and atom at the Fermi level.", "The resistivity times λ is 13.9 × 10⁻¹⁶ Ω m² in the ab plane and 17.1 along c, with a harmonic mean of 14.8.", "A check of the slopes at some points suggests that the interpolation makes the plasma frequency about 4% too low."]}, "run_times": {"this_property": ["r²SCAN single point with band energies (11 atoms, 144 k-points, bands at 40 k-points): 25 s on 4 vCPUs (AMD EPYC).", "r²SCAN single point with band energies, 16 runs (11 atoms, 144 k-points): from 11 s (bands at 84 k-points) to 91 s (bands at 2,030 k-points) on 16 vCPUs (AMD EPYC), summing to 13 min.", "BoltzTraP2, band interpolation and Boltzmann transport, 6 runs (11 atoms): from 4 s (6 bands, 40 irreducible k-points) to 60 s (7 bands, 2,940 irreducible k-points) on 4 vCPUs (Intel Xeon), summing to 1.7 min.", "BoltzTraP2, band interpolation and Boltzmann transport (11 atoms, 7 bands, 8,120 irreducible k-points): 5.9 min on 32 vCPUs (AMD EPYC).", "Together these used 6.6 vCPU-hours."]}}